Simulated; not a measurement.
{"formula": "Zr2GaSb", "space_group": "P2_1/m", "property": "electric field gradients and quadrupole couplings", "method": {"name": "r²SCAN", "program": "dft", "known_error": "In our tests on 74 crystals, 83 quadrupole couplings of various elements lay typically 10% from the measured ones, and within 25% four times in five, though small ones can be far off."}, "notes": ["The gradients are for atoms at rest. Vzz is the tensor's principal value of largest size. A coupling is the size of eQVzz/h, for the isotope's tabulated quadrupole moment Q (Stone, IAEA, INDC(NDS)-0833, 2021). A site's number counts its element's sites in the structure's order.", "Spin–orbit coupling is left out, which can move the gradients at and beside Sb. In our tests it moved some heavy elements' by next to nothing, and Bi's in Bi₂Se₃ by over half."], "caution": "Some of these results are doubtful; see the notes after them.", "structure": {"cell": {"a": 5.636, "b": 4.019, "c": 7.915, "beta": 110.94}, "sites": [["Zr", "2e", 0.1997, 0.25, 0.421], ["Zr", "2e", 0.7271, 0.25, 0.9369], ["Ga", "2e", 0.1025, 0.25, 0.7983], ["Sb", "2e", 0.6197, 0.25, 0.2917]], "relaxed_in": "r²SCAN", "starting_structure": "a calculated one from the Alexandria database"}, "values": {"sites": {"Zr1": {"Vzz_1e21_V_per_m2": -1.27, "asymmetry": 0.57, "isotope": "91Zr", "quadrupole_coupling_size_MHz": 5.4, "highest_NQR_line_MHz": 1.53}, "Zr2": {"Vzz_1e21_V_per_m2": -1.89, "asymmetry": 0.34, "isotope": "91Zr", "quadrupole_coupling_size_MHz": 8.03, "highest_NQR_line_MHz": 2.36}, "Ga": {"Vzz_1e21_V_per_m2": -6.1, "asymmetry": 0.89, "isotope": "69Ga", "quadrupole_coupling_size_MHz": 25.2, "highest_NQR_line_MHz": 14.2}, "Sb": {"Vzz_1e21_V_per_m2": -8.32, "asymmetry": 0.42, "Vzz_axis": "at 89° to its shortest bond (to Ga)", "isotope": "121Sb", "quadrupole_coupling_size_MHz": 109, "highest_NQR_line_MHz": 31.8}}}, "ground_state": {"method": "r²SCAN", "program": "dft", "energy_above_hull_meV_per_atom": 103, "magnetic_order": "none"}, "notes_on_the_results": {"notes": ["By Löwdin's projections, Sb's p orbital along the axis of Vzz holds 1.24 electrons, and the two across it 1.14 each on average. These counts move charge from anions to cations, so they compare only between sites with like neighbours, and to about 0.03 electron. In our tests an imbalance of under 0.2 electron followed the gradient poorly.", "At Zr1, Zr2 and Ga, a coarser mesh of k-points may change the gradient by up to a quarter, or by 0.04 × 10²¹ V/m² where it is small.", "Where the asymmetry is near 1, Vzz's sign and axis say little."]}, "run_times": {"this_property": ["r²SCAN single point with electric field gradients, 2 runs (8 atoms): 26 s (1,080 k-points) and 43 s (2,376 k-points) on 16 vCPUs (Intel Xeon).", "r²SCAN single point (8 atoms, 560 k-points): 15 s on 16 vCPUs (Intel Xeon).", "Together these used 22 vCPU-minutes."]}}